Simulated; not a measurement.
{"formula": "CuBS2", "space_group": "I-42d", "property": "point defect", "of": {"defect": "interstitial Cu"}, "method": {"name": "DD-RSH-CAM supercell at one k-point, with the atoms held where r²SCAN left them after a search in PBEsol, and corrected for its size", "program": "VASP 6.6.1, with our DFT code for the band gap and the permittivities, and pydefect 0.10.1 for the correction", "known_error": "This sort of defect wasn't checked systematically, but donors' levels deeper than 0.1 eV were 0.4 eV from measured ones on average, and anion vacancies' 0.2 eV."}, "notes": ["Charges from +3 to −1 were calculated, in a supercell of 64 atoms whose images lie 10.0 Å apart. There, at one mean-value k-point, away from Γ, VASP relaxed nine defect structures with PBEsol, and then, with r²SCAN, the best at each charge that the defect held. A relaxation stops, often at its first step in the second functional, once it is predicted to gain under 4 meV more in the first or 8 meV in the second, and that gain is counted. One that runs out of steps may have up to 50 meV left. The size correction (after Kumagai and Oba) uses a static permittivity of 9.0 to 9.2 by axis.", "Where Cu has a partly filled d or f shell, its levels are less sure, since its structures and spins are r²SCAN's, and a hybrid too can misplace such a shell.", "Only its likeliest places were calculated, so a lower one may have been missed. Only the nearest neighbours are listed, so longer bonds may be left out.", "The remaining notes are on the crystal's structure and ground state.", "r²SCAN puts Cu's and Ag's filled d levels too high, so such a compound's gap is typically 0.6 to 1.1 eV too narrow, and can close."], "values": {"host_band_gap_eV": 3.12, "stable_charges": [1, -1], "transition_levels": [{"charges": "+1/-1", "above_valence_band_eV": 2.61, "below_conduction_band_eV": 0.51}]}, "structure": {"cell": {"a": 4.988, "c": 9.042}, "sites": [["Cu", "4a", 0, 0, 0], ["B", "4b", 0, 0, 0.5], ["S", "8d", 0.303, 0.25, 0.125]], "relaxed_in": "r²SCAN", "starting_structure": "a calculated one from the Materials Project"}, "ground_state": {"method": "r²SCAN", "program": "our DFT code", "energy_above_hull_meV_per_atom": 0, "magnetic_order": "none"}, "notes_on_the_results": {"notes": ["VASP then ran DD-RSH-CAM on three of the defect's structures and on the perfect cell, with the atoms held. Those are the states that were stable in r²SCAN or might become so, and the hybrid hasn't tested any other charge. The valence-band top is the perfect cell's highest level, moved by r²SCAN's step from its k-point to the true top, and the gap of 3.1 eV is DD-RSH-CAM's by our DFT code. DD-RSH-CAM's share of exact exchange falls from 100% at short range to 13% at long range, which is the inverse of the crystal's electronic permittivity, and is half way between at 0.3 Å. In our tests DD-RSH-CAM gives Cu₂O its measured gap, but makes those of CuCl, CuBr and CuI 0.5 to 0.8 eV too wide.", "As the Fermi level rises through the gap, the defect's charge goes from +1 to −1. (+1/−1) lies 2.61 eV above the valence-band top and 0.51 eV below the conduction-band bottom. It takes more than one electron at once (negative U), and there the charge 0 lies 0.22 eV higher.", "Counting from the valence-band top, the study from r²SCAN's energies, in HSE06's gap of 2.8 eV, has (+1/−1) at 2.18 eV. That puts (+1/−1) 0.59 eV below HSE06's conduction-band bottom.", "At a charge of +1, it has 2 B at 2.22 Å, 2 Cu at 2.30 Å and 5 S at 2.33 to 2.58 Å. At a charge of −1, it has 1 B at 1.97 Å, 2 S at 2.06 to 2.25 Å and 2 Cu at 2.34 to 2.40 Å, and one Cu atom has moved 1.2 Å away from it."]}, "run_times": {"this_property": ["Our DFT code, r²SCAN DFPT permittivity and Born charges with their ground state (8 atoms, 128 k-points, 128-point k-mesh for the density and further k-points of its own for the field's response): 16 s on 4 vCPUs (AMD EPYC).", "Our DFT code, RPA@r²SCAN dielectric matrix at one q-point with its ground state (8 atoms, 9 k-points, 1,010 empty bands, 150 eV screening cutoff): 18 s on 16 vCPUs (AMD EPYC).", "Our DFT code, DD-RSH-CAM single point (8 atoms, 75 k-points): 14 s on 16 vCPUs (AMD EPYC).", "Our DFT code, DD-RSH-CAM's screened stand-in single point with band energies (8 atoms, 75 k-points, bands at 2 k-points): 26 s on 16 vCPUs (AMD EPYC).", "Our DFT code, r²SCAN single point (8 atoms, 75 k-points): 4 s on 4 vCPUs (AMD EPYC).", "Our DFT code, HSE06 single point with band energies (8 atoms, 75 k-points, bands at 2 k-points): 20 s on 16 vCPUs (AMD EPYC).", "Our DFT code, r²SCAN single point with band energies (8 atoms, 6×6×6 k-mesh, bands at 4 k-points): 6 s on 4 vCPUs (AMD EPYC).", "Our DFT code, r²SCAN DFPT Γ-point phonons, permittivity and Born charges with their ground state (8 atoms, 128 k-points, 128-point k-mesh for the density and further k-points of its own for the field's response): 12 s on 16 vCPUs (AMD EPYC).", "pydefect, finite-size charge corrections, 11 runs: 2 to 3 s each on 4 vCPUs, summing to 30 s.", "Its runs, timed or not, include those on the perfect crystal, and the semilocal search for the defect's structures."]}}